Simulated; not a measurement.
{"formula": "VFeCu", "space_group": "Cmcm", "property": "magnetic ordering temperature, exchange couplings and magnons", "method": {"name": "r²SCAN linear response, with a classical Monte Carlo", "program": "The DFT code and UppASD 6.0.2"}, "notes": ["The spins are turned slightly, with all the electrons free to relax, and the energy is mapped on E = −Σ J e·e over pairs of unit vectors, so a positive J favours parallel spins.", "The Curie–Weiss temperature is much rougher than an ordering temperature, and can have the wrong sign where couplings compete.", "A coupling's neighbours are the number of such pairs that an atom of its first site has, on average.", "The remaining notes are on the crystal's structure and ground state.", "r²SCAN puts the magnetic metals Cr, Fe and Co too low in energy beside many of their compounds, so one that has been made can seem unstable, most of all where that element is among its competing phases.", "r²SCAN can give a metal moments that are too large, or that the real one lacks, and can choose the wrong order.", "r²SCAN's large moments on V made several metals' volumes over 5% too large in our tests."], "caution": "Some of these results are doubtful; see the notes after them.", "values": {"curie_temperature_K": 1230, "mean_field_temperature_K": 1730, "curie_weiss_temperature_K": -2280, "model_keeps_the_order": true, "magnon_bandwidth_meV": 598, "spin_wave_stiffness_meV_Å2": 4800, "exchange_stiffness_pJ_per_m": 23, "mean_spins_with_what_they_induce_μB": {"V": 1.74, "Fe": 2.19}, "chief_couplings": [{"pair": "V–Fe", "distance_Å": 2.5, "neighbours": 4, "spins": "opposed", "J_meV": -79.5}, {"pair": "V–Fe", "distance_Å": 2.53, "neighbours": 2, "spins": "opposed", "J_meV": -70.1}, {"pair": "V–Fe", "distance_Å": 4.71, "neighbours": 4, "spins": "opposed", "J_meV": -10.8}, {"pair": "V–Fe", "distance_Å": 4.98, "neighbours": 4, "spins": "opposed", "J_meV": -7.5}, {"pair": "V–Fe", "distance_Å": 4.98, "neighbours": 2, "spins": "opposed", "J_meV": -3.2}, {"pair": "Fe–Fe", "distance_Å": 2.79, "neighbours": 2, "spins": "parallel", "J_meV": 6.7}, {"pair": "Fe–Fe", "distance_Å": 3.04, "neighbours": 2, "spins": "parallel", "J_meV": 2.3}, {"pair": "Fe–Fe", "distance_Å": 3.97, "neighbours": 2, "spins": "parallel", "J_meV": -15.6}, {"pair": "Fe–Fe", "distance_Å": 4.12, "neighbours": 4, "spins": "parallel", "J_meV": -20.9}, {"pair": "Fe–Fe", "distance_Å": 4.86, "neighbours": 4, "spins": "parallel", "J_meV": 14.3}, {"pair": "V–V", "distance_Å": 2.88, "neighbours": 2, "spins": "parallel", "J_meV": -15.5}, {"pair": "V–V", "distance_Å": 3.04, "neighbours": 2, "spins": "parallel", "J_meV": -13.8}]}, "structure": {"cell": {"a": 3.041, "b": 12.246, "c": 3.975}, "sites": [["V", "4c", 0, 0.085, 0.25], ["Fe", "4c", 0, 0.4203, 0.25], ["Cu", "4c", 0, 0.756, 0.25]], "relaxed_in": "r²SCAN", "starting_structure": "a calculated one from the Alexandria database"}, "ground_state": {"method": "r²SCAN", "program": "dft", "energy_above_hull_meV_per_atom": 128, "magnetic_order": "ferrimagnetic"}, "notes_on_the_results": {"notes": ["In this calculation it is a metal. The moment on Cu (0.13 μB) counts as induced, and not as a spin. Induced moments are by Hirshfeld's partitioning.", "All of one atom's couplings add up to: V +466, Fe +429 meV. In such a sum each counts as positive where it favours this order. The model fades them out between 12 and 24 Å, and each sum is of the faded ones, though the chief couplings are given whole. In the model, parallel spins lie 523 meV per spin above this order, with the structure held.", "In the model this order is stable against every small turn, so no spiral, canting or other order lies lower.", "Couplings that oppose this order cancel 34% of those that favour it. The Monte Carlo's figure is sensitive to errors in that share. In a ferrimagnet the Curie–Weiss temperature describes only the susceptibility far above the transition, and says little about the transition itself.", "The magnons are from linear spin-wave theory without anisotropy. Their stiffness is the geometric mean of three principal values that run from 3700 to 5600 meV Å². The higher magnons would be broadened by the electrons' spin flips.", "The response is on a k-mesh of 1,625 points, with a smearing of 0.1 eV.", "A metal's distant couplings converge slowly. In our test on 142 metals of up to 16 atoms, by the force theorem, a k-mesh 1.5 times as fine, with the couplings faded out by 36 Å, changed the mean-field temperature by a median 1%. It changed those stiffnesses and magnon speeds that we would give as values by a median 3%, and one in ten by over 14%, and it reversed the order's stability against small turns in 9 of the metals.", "The remaining notes are on the crystal's structure and ground state.", "The crystal's relaxation began in space group C2/m with 6 atoms in the primitive cell, and ended within 0.03 Å of the higher symmetry of space group Cmcm."]}, "run_times": {"this_property": ["r²SCAN single point (6 atoms, 216 k-points, spin-polarised, light settings): 21 s on 4 vCPUs (Intel Xeon).", "r²SCAN single point with exchange couplings (6 atoms, 1,625 k-points, spin-polarised): 36 min on 4 vCPUs (Intel Xeon).", "UppASD, classical Heisenberg Monte Carlo temperature scan with the model's ground state and spin waves (4 spins and 6,264 couplings per cell, supercells of some thousands of spins): 9.8 min on 4 vCPUs (AMD EPYC).", "Together these used 3.1 vCPU-hours."]}}